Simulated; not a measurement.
{"formula": "Y2V2Co15", "space_group": "R-3m", "property": "magnetocrystalline anisotropy and orbital moments", "method": {"name": "r²SCAN with spin–orbit coupling, in the projected form, by second variation, summed by tetrahedra, without the spins' canting", "program": "dft", "known_error": "On 20 ferromagnetic metals in our tests, given their measured structures and orders, it had the measured easy direction for 16 and the anisotropy constant within a factor of two for 10, but another order can reverse its sign. r²SCAN has no unique form for spins that can tilt. On 60 random magnets with small cells, in the DFT code but with smearing, older PAW data and coarser k-meshes, the spin–orbit part in its multicollinear form, which we trust less, differed from the projected form's by a median of 21%, and had the other sign for 6."}, "notes": ["The anisotropy field is 2K/M, the magnetic hardness is √(K/μ₀M²), and the bound on the energy product is for a coercivity as large as that field.", "The anisotropy is for 0 K, and includes the dipolar energy. We haven't tested the orbital moments against measurements.", "An element's sites are numbered as they come in the structure.", "The remaining notes are on the crystal's structure and ground state.", "r²SCAN puts the magnetic metals Cr, Fe and Co too low in energy beside many of their compounds, so one that has been made can seem unstable, most of all where that element is among its competing phases.", "r²SCAN can give a metal moments that are too large, or that the real one lacks, and can choose the wrong order."], "values": {"anisotropy_constant_MJ_per_m3": 0.43, "anisotropy_energy_meV_per_magnetic_atom": 0.044, "easy_axis": "c", "direction_is_clear_of_the_k_point_error": true, "anisotropy_field_T": 1.0, "magnetic_hardness_parameter": 0.68, "bound_on_the_energy_product_kJ_per_m3": 235, "spin_magnetisation_T": 1.09, "orbital_moments_μB": {"spins along c": {"Y": -0.024, "V": -0.025, "Co1": 0.065, "Co2": 0.093, "Co3": 0.084}, "spins along a": {"Y": -0.018, "V": -0.018, "Co1": 0.074, "Co2": 0.083, "Co3": 0.088}}}, "structure": {"cell": {"a": 8.315, "c": 12.138}, "sites": [["Y", "6c", 0, 0, 0.347], ["V", "6c", 0, 0, 0.0928], ["Co", "9d", 0.5, 0, 0.5], ["Co", "18f", 0.2918, 0, 0], ["Co", "18h", 0.1671, 0.8329, 0.1794]], "relaxed_in": "r²SCAN", "starting_structure": "a calculated one from the Alexandria database"}, "ground_state": {"method": "r²SCAN", "program": "dft", "energy_above_hull_meV_per_atom": 21, "magnetic_order": "ferrimagnetic"}, "notes_on_the_results": {"notes": ["Spin–orbit coupling is added to the collinear state by second variation. In r²SCAN the spin moments within atomic spheres are Y −0.24, V −0.38, Co1 1.73, Co2 1.83, Co3 1.78 μB. The magnetic atoms are taken to be those of Co1, Co2 and Co3.", "The easy axis is c. Spins at right angles to it, along a, cost 0.044 meV per magnetic atom more, so K = 0.43 MJ/m³, to within about 0.01 from the k-points and how they are summed.", "In meV per magnetic atom, the energy along a less that along c is made of +0.0315 from spin–orbit coupling in second variation with smearing, −0.0020 from removing the smearing and +0.0143 from the dipolar fields between the atoms (without a sample's shape). Half the change in each element's spin–orbit energy is Y −0.0003, V −0.0037, Co +0.0351. That splits what two elements cause together equally between them, and would add up to the first part if second order were exact.", "Orbital moments are means over a site's atoms, projected on orthogonalised (Löwdin) atomic orbitals, in second variation, and positive where parallel to the atom's spin.", "The dipolar part is summed over the spin density of the run without spin–orbit coupling. It leaves out each atom's field on itself, taking an atom to be all the points that lie nearest to it. With touching spheres as the atoms, it would be +0.0144 meV per magnetic atom, in place of +0.0143.", "In its projected form, r²SCAN sees the spin density only along the direction that is being tested, so a tilt of the spins away from that direction has no exchange field. Symmetry lets the spins cant when they lie along some of these directions. The projected form leaves out the energy of that canting, which can exceed the whole anisotropy, and reverse its sign.", "The finest k-mesh has 1,400 points. The directions' energies are summed on it by tetrahedra, which have no smearing but converge more slowly with the k-mesh. The density, the spin and orbital moments and the elements' shares have a Gaussian smearing of 0.1 eV. The PAW data and the cutoff, of 561 eV, are the defaults of the DFT code."]}, "run_times": {"this_property": ["r²SCAN single point (19 atoms, 175 k-points, spin-polarised): 50 s on 8 vCPUs (Intel Xeon).", "NumPy and SciPy, dipolar sum over the spin density: 14 s on 8 vCPUs (Intel Xeon).", "r²SCAN single point with force-theorem magnetic anisotropy, continued from the converged state (19 atoms, 175 k-points, 1,400-point k-mesh for the non-self-consistent bands, spin-polarised): 8.6 min on 8 vCPUs (Intel Xeon).", "Together these used 77 vCPU-minutes."]}}